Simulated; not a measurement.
{"formula": "K2Mn(SO4)F3", "space_group": "P2_1/c", "property": "electric field gradients and quadrupole couplings", "method": {"name": "r²SCAN+U (U = 1.7 eV on Mn)", "program": "dft", "known_error": "In our tests on 74 crystals, none a known magnet or with a U, 83 quadrupole couplings lay typically 10% from the measured ones, but small ones can be far off, and in four salts with nearly degenerate d orbitals Fe's Mössbauer splittings were mostly 1.6 to 3 times too large."}, "notes": ["The gradients are for atoms at rest. Vzz is the tensor's principal value of largest size. A coupling is the size of eQVzz/h, for the isotope's tabulated quadrupole moment Q (Stone, IAEA, INDC(NDS)-0833, 2021). A site's number counts its element's sites in the structure's order.", "The gradients are those of the magnetic state, whose order, uneven filling of the orbitals or slight distortion can give a site a gradient or an asymmetry that the structure's symmetry forbids. Where it makes a site's atoms differ, the largest is given. An NQR line leaves out the hyperfine field of that order, which would split it.", "The remaining notes are on the crystal's structure and ground state.", "In our tests on oxides, the gap in r²SCAN with a U missed measured ones by 0.5 eV on average, and was about as often too wide as too narrow.", "r²SCAN+U can choose the wrong magnetic order, or give one to a crystal that really has none."], "caution": "Some of these results are doubtful; see the notes after them.", "structure": {"cell": {"a": 7.238, "b": 10.766, "c": 8.488, "beta": 92.47}, "sites": [["K", "4e", 0.1892, 0.1913, 0.3285], ["K", "4e", 0.3053, 0.6914, 0.8264], ["Mn", "2a", 0, 0, 0], ["Mn", "2b", 0.5, 0, 0], ["S", "4e", 0.2505, 0.0009, 0.6871], ["O", "4e", 0.1099, 0.063, 0.7836], ["O", "4e", 0.1673, 0.6, 0.0939], ["O", "4e", 0.3423, 0.0942, 0.5935], ["O", "4e", 0.3926, 0.5605, 0.3004], ["F", "4e", 0.0276, 0.6629, 0.4462], ["F", "4e", 0.2388, 0.4984, 0.6109], ["F", "4e", 0.4769, 0.1629, 0.938]], "relaxed_in": "r²SCAN+U (U = 1.7 eV on Mn)", "starting_structure": "a calculated one from the Materials Project"}, "values": {"sites": {"K1": {"Vzz_1e21_V_per_m2": 1.5, "asymmetry": 0.71, "isotope": "39K", "quadrupole_coupling_size_MHz": 2.19, "highest_NQR_line_MHz": 1.18}, "K2": {"Vzz_1e21_V_per_m2": 1.18, "asymmetry": 0.93, "isotope": "39K", "quadrupole_coupling_size_MHz": 1.72, "highest_NQR_line_MHz": 0.976}, "Mn1": {"Vzz_1e21_V_per_m2": 5.64, "asymmetry": 0.78, "Vzz_axis": "towards a neighbouring F", "isotope": "55Mn", "quadrupole_coupling_size_MHz": 45.0, "highest_NQR_line_MHz": 12.3}, "Mn2": {"Vzz_1e21_V_per_m2": -3.31, "asymmetry": 0.27, "Vzz_axis": "at 82° to its shortest bond (to F)", "isotope": "55Mn", "quadrupole_coupling_size_MHz": 26.4, "highest_NQR_line_MHz": 7.8}, "S": {"Vzz_1e21_V_per_m2": 3.51, "asymmetry": 0.76, "isotope": "33S", "quadrupole_coupling_size_MHz": 5.88, "highest_NQR_line_MHz": 3.21}, "O1": {"Vzz_1e21_V_per_m2": 13.7, "asymmetry": 0.2, "isotope": "17O", "quadrupole_coupling_size_MHz": 8.47, "highest_NQR_line_MHz": 2.52}, "O2": {"Vzz_1e21_V_per_m2": 12.8, "asymmetry": 0.06, "isotope": "17O", "quadrupole_coupling_size_MHz": 7.92, "highest_NQR_line_MHz": 2.37}, "O3": {"Vzz_1e21_V_per_m2": 12.9, "asymmetry": 0.04, "isotope": "17O", "quadrupole_coupling_size_MHz": 7.98, "highest_NQR_line_MHz": 2.39}, "O4": {"Vzz_1e21_V_per_m2": 14.1, "asymmetry": 0.36, "isotope": "17O", "quadrupole_coupling_size_MHz": 8.71, "highest_NQR_line_MHz": 2.55}, "F1": {"Vzz_1e21_V_per_m2": 10.8, "asymmetry": 0.08}, "F2": {"Vzz_1e21_V_per_m2": 7.53, "asymmetry": 0.63}, "F3": {"Vzz_1e21_V_per_m2": 10.4, "asymmetry": 0.08}}}, "ground_state": {"method": "r²SCAN+U", "program": "dft", "energy_above_hull_meV_per_atom": 0, "magnetic_order": "ferrimagnetic"}, "notes_on_the_results": {"notes": ["By Löwdin's projections, Mn1's d orbitals hold 4.89 electrons, and dxy + dx²−y² − (dxz + dyz)/2 − dz² is +0.46, with z along the axis of Vzz; Mn2's d orbitals hold 4.92 electrons, and dxy + dx²−y² − (dxz + dyz)/2 − dz² is −0.43, with z along the axis of Vzz. These counts move charge from anions to cations, so they compare only between sites with like neighbours, and to about 0.03 electron. A positive imbalance makes Vzz more positive, but uneven p orbitals, which aren't counted, often outweigh it.", "Where the asymmetry is near 1, Vzz's sign and axis say little.", "The remaining notes are on the crystal's structure and ground state.", "Its opposed Mn moments are equal, as in an antiferromagnet, and it counts as ferrimagnetic only because no symmetry relates their sites.", "The electrons with a U may settle in several states, and this is the lowest that a search found in this cell."]}, "run_times": {"this_property": ["r²SCAN+U single point with electric field gradients (44 atoms, 60 k-points, spin-polarised): 83 s on 16 vCPUs (AMD EPYC).", "r²SCAN+U single point (44 atoms, 60 k-points, spin-polarised): 2.0 min on 16 vCPUs (AMD EPYC).", "Together these used 54 vCPU-minutes."]}}